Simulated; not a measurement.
{"formula": "NdMgPt", "space_group": "P-62m", "property": "electron–phonon coupling and superconductivity", "method": {"name": "Harmonic phonons and their coupling to the electrons by linear response in r²SCAN, without spin–orbit coupling, and then the isotropic Eliashberg equations, with an assumed μ* of 0.13, the conventional value (arXiv:cond-mat/9604124), which we take at the phonons' root mean square energy", "program": "our DFT code", "known_error": "In our tests on 39 superconductors it gave 0.3 to 5.5 times the measured transition temperature, and typically 1.3 times, on 20 its λ was typically 1.5 times the value inferred from experiment, and a few metals that hardly superconduct, or don't, got transitions of up to 12 K, but no crystal in those tests has 4f moments."}, "notes": ["The mesh of phonons stands for a supercell 12 Å wide. The electrons' smearing of 0.4 eV, with which the phonons were calculated, can hide a weak charge-density wave. For the sums over the Fermi surface, the phonons and their coupling were interpolated onto a much denser mesh.", "Our own script gets the gap at 0 K, which is Δ and not 2Δ, from the isotropic transition by Mitrović's fit, the coherence length from that gap, and the penetration depth from λ and the plasma energy, as means over directions for a crystal without defects.", "The remaining notes are on the crystal's structure and ground state.", "Nd is calculated as trivalent, with its 4f electrons held in the core, so their moment and levels are left out. Its PAW file is pslibrary's, regenerated with an added f projector that was set by agreement with VASP.", "The ground state's values with spin–orbit coupling are our DFT code's without it, plus the changes that VASP finds in r²SCAN, since our DFT code can't add it with our PAW files that hold 4f electrons in the core."], "caution": "Some of these results are doubtful; see the notes after them.", "values": {"electron_phonon_coupling_lambda": 0.77, "lambda_by_the_element_that_moves": {"Nd": 0.34, "Mg": 0.08, "Pt": 0.35}, "three_lowest_branches_share_of_lambda_percent": 21, "most_strongly_coupled_share_of_the_zone_that_gives_half_of_lambda_percent": 36, "superconducting_temperature_without_4f_moments_K": 3.6, "superconducting_temperature_at_other_mu_star_without_4f_moments_K": {"0.10": 4.7, "0.16": 2.6}, "superconducting_temperature_anisotropic_without_4f_moments_K": 3.8, "superconducting_temperature_by_mcmillans_formula_without_4f_moments_K": 3.8, "superconducting_temperature_by_allen_and_dynes_formula_without_4f_moments_K": 4.0, "superconducting_gap_without_4f_moments_meV": 0.56, "gap_spread_without_4f_moments_percent": 30, "london_penetration_depth_without_4f_moments_nm": 75, "coherence_length_without_4f_moments_nm": 71, "sommerfeld_coefficient_with_phonon_enhancement_mJ_per_K2_per_mol_of_formula_units": 12, "states_of_both_spins_at_fermi_level_per_eV_per_atom": 0.92, "plasma_energy_eV": 3.5, "root_mean_square_fermi_speed_1e6_m_per_s": 0.34, "coupling_weighted_logarithmic_mean_phonon_energy_meV": 9.7, "coupling_weighted_root_mean_square_phonon_energy_meV": 12, "lambda_times_mean_square_phonon_energy_meV2": 120, "phonon_energy_below_which_half_of_lambda_lies_meV": 10, "highest_phonon_energy_meV": 35}, "structure": {"cell": {"a": 7.552, "c": 4.114}, "sites": [["Nd", "3f", 0.413, 0, 0], ["Mg", "3g", 0.7612, 0, 0.5], ["Pt", "1a", 0, 0, 0], ["Pt", "2d", "1/3", "2/3", 0.5]], "relaxed_in": "r²SCAN", "starting_structure": "a measured one from the Crystallography Open Database"}, "ground_state": {"method": "r²SCAN", "program": "our DFT code", "energy_above_hull_meV_per_atom": 0, "magnetic_order_without_4f_moments": "none"}, "notes_on_the_results": {"notes": ["The density of states is averaged over much less than 0.1 eV, and a mean over that range differs from it.", "The anisotropic transition temperature is from equations that let the gap vary over the Fermi surface, and follow the density of states away from the Fermi level. At a quarter of that temperature, the middle 90% of the states at the Fermi level have gaps of 0.51 to 0.69 meV, a spread of 30% of their mean.", "With an eighth of the points on the mesh for the Fermi surface, λ comes out within 1%, and the transition within 0.1 K. The density of states on the mesh for the Fermi surface is 8% above the converged one, so λ is probably about as much too high. The figure that is given for the states at the Fermi level is the converged one, and not the mesh's. There were 2 runs, in which the phonons' mesh, the k-points and the Fermi surface's mesh stood for supercells of the following widths. At 12, 37 and 99 Å, the Fermi surface wasn't well resolved, and λ was 0.76. The run at 12, 37 and 149 Å gave this result. The phonons' own mesh wasn't refined. At q = (0, 0, 0.5) and q = (0.5, 0, 0.5) in the reciprocal axes of the cell that is given, where a distortion would double the primitive cell, the phonons are merely interpolated, so an instability there could be missed.", "The Fermi level lies on a narrow peak, where the density of states is 29% above its mean over about 0.2 eV either way. The smeared phonons don't feel that peak, and scattering would wash it out, so λ may be too high. The 4f moments of Nd, which would break the pairs and could remove any transition, are left out. Spin–orbit coupling is left out, which may matter with Pt."]}, "run_times": {"this_property": ["Our DFT code, r²SCAN single point, 2 runs (9 atoms): 9 s (54 k-points) and 38 s (588 k-points) on 4 vCPUs (Intel Xeon).", "Our DFT code, r²SCAN relaxation (9 atoms, 225 k-points, 5 steps): 39 s on 4 vCPUs (Intel Xeon).", "Our DFT code, r²SCAN DFPT electron–phonon coupling with its ground state, Boltzmann resistivity and Eliashberg equations, 2 runs (9 atoms, 324 k-points, 12-point q-mesh): 16 min (6,144-point fine k- and q-mesh) and 24 min (20,736-point fine k- and q-mesh) on 60 vCPUs (Intel Xeon).", "Together these used 40 vCPU-hours."]}}